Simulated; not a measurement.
{"formula": "KBaScCl6", "space_group": "P-31c", "property": "spin–orbit splittings at the band edges", "method": {"name": "r²SCAN with spin–orbit coupling", "program": "dft", "known_error": "In our tests on 11 semiconductors with no atom heavier than tellurium, r²SCAN's split-off energies were typically 5% under the measured ones (in Carrier and Wei, arXiv:cond-mat/0403409), while its gaps are usually too narrow, and its spin splittings have had only one test against measurement (Sakano et al., arXiv:1205.3005)."}, "notes": ["The bands, and so the gap, were made self-consistent with spin–orbit coupling, with no atom moved.", "The crystal has an inversion, which with time reversal keeps every level twofold, so no band's spins are split.", "The remaining notes are on the crystal's structure and ground state.", "The gap of a halide in r²SCAN+rVV10 is typically 25 to 35% too narrow, by our tests."], "values": {"r²SCAN_gap_without_the_coupling_eV": 4.45, "r²SCAN_gap_with_the_coupling_eV": 4.45, "valence_top_at": "Γ", "conduction_bottom_at": "M", "valence_spin_splitting_meV": 0, "valence_spin_splitting_coefficient_α_eV_Å": 0, "conduction_spin_splitting_meV": 0, "conduction_spin_splitting_coefficient_α_eV_Å": 0}, "structure": {"cell": {"a": 7.423, "c": 11.676}, "sites": [["K", "2b", 0, 0, 0], ["Ba", "2c", "1/3", "2/3", 0.25], ["Sc", "2d", "2/3", "1/3", 0.25], ["Cl", "12i", 0.0577, 0.3911, 0.6278]], "relaxed_in": "r²SCAN+rVV10", "starting_structure": "a calculated one from the Alexandria database"}, "ground_state": {"method": "r²SCAN+rVV10", "program": "dft", "energy_above_hull_meV_per_atom": 57, "magnetic_order": "none"}, "notes_on_the_results": {"notes": ["Without the coupling, the valence edge at Γ has three levels within 117 meV. With it, the second pair of levels there lies 112 meV lower than the first, and the third 125 meV lower. The closest fit to one threefold level has a split-off energy of 19 meV. That doesn't count as a value, since unrelated levels can fit so small an energy by chance.", "Without the coupling, the conduction edge isn't a threefold level that lies clear of the other bands, so it gets no split-off energy."]}, "run_times": {"this_property": ["r²SCAN single point, 2 runs (18 atoms): 15 s (18 k-points) and 17 s (81 k-points) on 4 vCPUs (Intel Xeon).", "r²SCAN single point with band energies (18 atoms, 18 k-points, bands at 25 k-points): 10 s on 16 vCPUs (Intel Xeon).", "r²SCAN single point with band energies (18 atoms, 18 k-points, bands at 9 k-points): 23 s on 4 vCPUs (Intel Xeon).", "r²SCAN+SOC single point with band energies (18 atoms, 18 k-points, with a search for the band edges over many further k-points): 12 s on 16 vCPUs (Intel Xeon).", "Together these used 9.5 vCPU-minutes."]}}